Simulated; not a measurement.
{"formula": "YSc5Au6", "space_group": "Immm", "property": "plasma frequency and Fermi velocity", "method": {"name": "r²SCAN", "program": "The DFT code and BoltzTraP2 26.3.1", "known_error": "In our tests on 28 metals, its plasma frequencies missed the measured ones by 13% in the median and were mostly too high, most of all in the magnets Fe and FeSn, at 1.7 and 2.6 times the measured."}, "notes": ["BoltzTraP2 interpolated the bands from 8410 irreducible k-points. The sums over the Fermi surface are at 300 K, without spin–orbit coupling. The plasma frequency is Drude's, unscreened. All electrons are taken to have one mean free path λ, which isn't calculated. Correlations that make electrons heavier are left out."], "structure": {"cell": {"a": 4.819, "b": 6.889, "c": 14.44}, "sites": [["Y", "2a", 0, 0, 0], ["Sc", "2d", 0.5, 0, 0.5], ["Sc", "4i", 0, 0, 0.3307], ["Sc", "4j", 0.5, 0, 0.1638], ["Au", "4h", 0, 0.2275, 0.5], ["Au", "8l", 0, 0.2637, 0.1725]], "relaxed_in": "r²SCAN", "starting_structure": "a calculated one from the Alexandria database"}, "values": {"plasma_frequency_eV": 4.7, "rms_fermi_velocity_1e5_m_per_s": 5.23, "resistivity_times_mean_free_path_1e-16_ohm_m2": 12.2, "lowest_plasma_frequency_eV": 4.7, "highest_plasma_frequency_eV": 4.72, "resistivity_times_mean_free_path_along_best_axis_1e-16_ohm_m2": 11.6, "resistivity_times_mean_free_path_along_worst_axis_1e-16_ohm_m2": 12.6}, "ground_state": {"method": "r²SCAN", "program": "dft", "energy_above_hull_meV_per_atom": 19, "magnetic_order": "none"}, "notes_on_the_results": {"notes": ["The plasma frequency is 4.72 eV along c, 4.70 along b and 4.70 along a, with a root mean square of 4.70. On their own k-mesh, these sums have 0.62 states per eV and atom at the Fermi level.", "The resistivity times λ is 11.6 × 10⁻¹⁶ Ω m² along b, 12.3 along a and 12.6 along c, with a harmonic mean of 12.2."]}, "run_times": {"this_property": ["r²SCAN single point with band energies, 20 runs (12 atoms, 192 k-points): from 13 s (bands at 65 k-points) to 57 s (bands at 1,051 k-points) on 16 vCPUs (AMD EPYC), summing to 11 min.", "BoltzTraP2, band interpolation and Boltzmann transport, 5 runs (12 atoms, 9 bands): from 6 s (65 irreducible k-points) to 60 s (2,800 irreducible k-points) on 4 vCPUs (AMD EPYC), summing to 95 s.", "BoltzTraP2, band interpolation and Boltzmann transport (12 atoms, 9 bands, 8,410 irreducible k-points): 4.2 min on 32 vCPUs (AMD EPYC).", "Together these used 5.4 vCPU-hours."]}}